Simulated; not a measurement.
{"material": "amorphous Hf₆₃Lu₁₉Zr₁₀Ta₈ oxide", "family": "amorphous high-κ oxides", "design": {"base": "Hf", "second": "Lu", "second_percent": 19, "third": "Ta", "third_percent": 8, "fourth": "Zr", "fourth_percent": 10, "nitrogen": 0}, "nominal_atomic_percent": {"Hf": 21.39, "Lu": 6.45, "O": 66.04, "Ta": 2.72, "Zr": 3.4}, "method": "One cell of this glass, which learned potentials quenched from the melt and DFT then relaxed. One cell's values scatter about the glass's. Springs kept the hot anions from pairing. So fast a quench leaves more disorder than a real glass has, and the composition may really crystallise or unmix. VASP then calculated the cells in r²SCAN+rVV10 at one k-point, without spin. A cell counts as relaxed if no force is over 0.15 eV/Å. A learned potential proposes how the ions follow a strain or a field, and directions in which it slides are pinned. That can leave one cell's modulus a fifth too high. The moduli are Voigt's averages, an upper bound. Neighbours are counted within 1.32 times the cation's usual distance to its three nearest anions, and their means are over the cations. The mean bond length averages each kind of bond's median. The formation energy is from the elements' crystals and molecules, whose runs had their own cutoff and k-meshes, with no correction. The electrons' responses are plain r²SCAN's. The spectrum is of independent electrons on a finer mesh, with the empty bands raised by HSE06's shift. Tauc's line is fitted where α is 30,000 to 200,000 per cm, and no gap is given where it ends well below the cells' lowest transitions. The index is at 633 nm, from ε∞ in a finite field, with that spectrum's dispersion.", "check_against_measurements": {"summary": "Against measurements on dense films and bulk glasses of oxides and oxynitrides, this method's mean error, and its root-mean-square error in a change, were: density 1% low and 5% (45 cases); Young's modulus 18% low and 21% (29 cases); index 1% high and 3% (34 cases); dielectric constant κ 3% low and 37% (76 cases); Tauc gap 13% low and 23% (31 cases, and 1 with no value). Over amorphous materials of all sorts, they were 1% high and 2% for 50 bond lengths, and 1% high and 13% for 53 coordination numbers. No formation energy or thermal conductivity was compared.", "properties": {"density": {"bar": "met", "least_change_taken_as_resolved": "12%"}, "Young's modulus": {"bar": "missed, with an error in a change of 21% (23% among films), against a bar of 11% and 64% for predicting no change", "least_change_taken_as_resolved": "26%"}, "refractive index": {"bar": "missed, with an error in a change of 4.1% among films, against a bar of 3.5% and 19% for predicting no change", "least_change_taken_as_resolved": "7%"}, "dielectric constant κ": {"bar": "missed, with an error in a change of 37% (45% among films), against a bar of 15% and 90% for predicting no change", "least_change_taken_as_resolved": "57%"}, "Tauc gap": {"bar": "missed, with an error in a change of 23%, against a bar of 9% and 39% for predicting no change", "least_change_taken_as_resolved": "26%"}, "mean bond length": {"bar": "missed, with an error in a change of 2.7% among films, against a bar of 2% and 22% for predicting no change", "least_change_taken_as_resolved": "4%"}, "mean coordination number": {"bar": "missed, with an error in a change of 13% (15% among films), against a bar of 10% and 69% for predicting no change", "least_change_taken_as_resolved": "17%"}}}, "atoms_in_the_cell": {"Hf": 21, "Lu": 7, "O": 66, "Ta": 3, "Zr": 3}, "density_g_per_cm3": 8.605, "youngs_modulus_gpa": 118.874, "mean_coordination": 6.059, "mean_bond_length_angstrom": 2.117, "formation_energy_ev_per_atom": -3.635, "static_dielectric_constant": 16.766, "refractive_index": 2.053, "tauc_gap_ev": 5.105, "bulk_modulus_gpa": 109.424, "shear_modulus_gpa": 45.064, "electronic_dielectric_constant": 4.088, "hse06_gap_between_levels_at_gamma_ev": 5.012, "failures": [], "structure_from_the_learned_potential": {"cubic_cell_side_angstrom": 11.053, "positions_angstrom": {"Hf": [[4.1, 3.109, 9.639], [9.104, 10.855, 0.771], [7.857, 2.827, 3.15], [6.206, 10.873, 3.387], [3.795, 9.198, 3.246], [0.82, 11.008, 6.589], [5.363, 5.738, 2.185], [7.193, 2.283, 9.393], [2.124, 9.495, 0.142], [9.697, 3.061, 0.652], [7.577, 6.032, 5.421], [8.876, 9.633, 5.478], [5.292, 2.75, 5.773], [5.524, 10.665, 0.103], [0.05, 6.401, 1.0], [3.033, 6.544, 9.961], [0.597, 9.414, 3.137], [2.067, 3.853, 1.359], [2.345, 1.505, 4.414], [2.287, 6.328, 3.564], [9.535, 5.091, 8.895]], "Lu": [[0.786, 1.362, 9.75], [10.561, 4.315, 4.311], [5.149, 5.415, 7.538], [5.376, 8.533, 6.56], [9.376, 2.062, 6.802], [2.179, 7.813, 6.598], [1.817, 4.073, 6.825]], "O": [[1.593, 5.73, 5.354], [7.579, 10.844, 4.811], [6.242, 1.838, 4.016], [0.814, 5.023, 2.602], [0.703, 2.883, 0.278], [8.409, 9.157, 7.396], [2.195, 8.386, 4.418], [3.29, 7.984, 0.247], [10.102, 4.965, 10.817], [1.75, 7.497, 8.72], [5.331, 1.251, 7.006], [7.709, 8.037, 4.817], [3.884, 2.869, 4.394], [3.69, 10.483, 10.307], [9.447, 7.016, 1.839], [5.786, 1.018, 1.575], [7.441, 0.255, 10.511], [10.022, 7.047, 8.591], [1.133, 10.896, 4.487], [8.496, 3.454, 8.226], [3.385, 9.555, 7.144], [6.619, 7.223, 1.302], [9.392, 9.579, 9.872], [0.47, 8.02, 10.854], [6.979, 6.052, 3.476], [3.819, 3.087, 0.557], [0.337, 9.132, 7.19], [0.054, 4.357, 7.986], [5.845, 3.729, 8.895], [8.06, 0.806, 8.094], [8.904, 2.885, 4.832], [2.611, 0.945, 6.411], [9.449, 5.59, 5.515], [4.017, 6.885, 6.406], [6.624, 8.957, 10.303], [5.87, 10.016, 8.141], [7.775, 9.87, 2.123], [5.291, 9.414, 4.568], [4.963, 5.737, 0.169], [1.097, 7.526, 2.38], [9.919, 8.914, 3.917], [7.896, 3.194, 10.949], [2.324, 10.016, 2.044], [7.63, 6.113, 9.666], [3.484, 4.836, 2.623], [10.833, 10.173, 1.459], [1.828, 5.55, 0.212], [6.675, 6.851, 6.974], [4.881, 7.079, 9.069], [8.763, 1.484, 1.98], [3.928, 3.746, 6.803], [5.305, 1.346, 9.754], [10.028, 0.191, 5.891], [9.379, 3.993, 2.442], [3.2, 4.795, 8.925], [5.148, 9.643, 1.833], [4.143, 7.185, 3.089], [6.439, 4.376, 5.899], [0.962, 2.893, 5.177], [1.036, 10.285, 9.595], [4.065, 0.4, 3.58], [2.33, 2.199, 2.504], [9.899, 1.274, 10.671], [6.092, 3.807, 2.398], [0.145, 1.422, 7.777], [2.781, 1.789, 8.94]], "Ta": [[10.937, 8.565, 9.06], [7.662, 10.102, 8.804], [6.275, 7.027, 10.426]], "Zr": [[7.99, 7.866, 2.751], [4.56, 2.367, 2.48], [4.008, 0.23, 8.049]]}}, "structure_relaxed_by_dft": {"cubic_cell_side_angstrom": 10.973, "positions_angstrom": {"Hf": [[4.141, 3.246, 9.743], [9.021, 10.752, 0.709], [7.884, 2.908, 3.156], [6.298, 10.832, 3.356], [3.812, 9.249, 3.27], [1.031, 10.789, 6.676], [5.355, 5.705, 2.229], [7.009, 2.232, 8.944], [1.94, 9.332, 0.195], [9.668, 3.006, 0.562], [7.62, 5.918, 5.422], [8.996, 9.548, 5.539], [5.252, 2.745, 5.738], [5.381, 10.627, 0.112], [10.947, 6.283, 0.976], [2.884, 6.49, 9.843], [0.628, 9.366, 3.123], [2.036, 3.833, 1.431], [2.294, 1.549, 4.42], [2.304, 6.379, 3.442], [9.139, 4.823, 8.876]], "Lu": [[0.932, 1.165, 9.855], [10.676, 4.422, 4.389], [4.994, 5.423, 7.375], [5.834, 8.467, 6.411], [9.597, 2.189, 6.758], [2.127, 7.649, 6.431], [1.81, 3.279, 7.302]], "O": [[1.538, 5.842, 5.169], [7.741, 10.732, 4.713], [6.273, 1.838, 4.033], [0.809, 5.063, 2.58], [0.717, 2.83, 0.306], [8.066, 9.007, 7.286], [2.179, 8.388, 4.323], [3.285, 7.968, 0.14], [10.073, 4.913, 10.715], [1.615, 7.317, 8.524], [5.501, 1.499, 7.257], [7.608, 7.961, 4.899], [3.856, 2.857, 4.344], [3.455, 10.575, 10.292], [9.35, 7.036, 1.801], [5.779, 1.02, 1.569], [7.333, 0.282, 10.408], [9.826, 6.77, 8.546], [1.221, 10.782, 4.574], [8.081, 3.465, 7.671], [2.8, 9.766, 7.232], [6.512, 7.204, 1.331], [9.216, 9.392, 9.747], [0.439, 7.818, 10.691], [7.038, 5.98, 3.452], [3.77, 3.026, 0.684], [0.107, 8.901, 7.006], [10.685, 3.912, 7.935], [5.77, 3.874, 8.864], [8.106, 0.723, 8.008], [8.952, 3.001, 4.811], [2.752, 1.179, 6.434], [9.523, 5.72, 5.506], [4.14, 7.137, 6.314], [6.434, 8.919, 10.214], [5.684, 9.998, 8.058], [7.749, 9.808, 2.084], [5.345, 9.469, 4.56], [4.891, 5.589, 0.215], [1.126, 7.575, 2.217], [9.859, 8.812, 3.884], [8.209, 3.265, 10.203], [2.33, 10.007, 2.038], [7.529, 6.063, 9.73], [3.481, 4.824, 2.63], [10.81, 10.064, 1.355], [1.83, 5.485, 0.244], [6.768, 6.621, 7.049], [4.758, 6.935, 9.016], [8.641, 1.531, 1.859], [3.83, 3.752, 6.682], [5.204, 1.426, 9.774], [10.08, 0.164, 6.044], [9.373, 4.005, 2.336], [3.049, 4.713, 8.856], [5.135, 9.6, 1.826], [4.186, 7.208, 3.084], [6.26, 4.403, 5.645], [0.873, 2.8, 5.303], [0.914, 10.03, 9.465], [4.049, 0.433, 3.571], [2.186, 2.183, 2.552], [9.9, 1.175, 10.56], [6.111, 3.771, 2.35], [0.477, 1.389, 7.821], [2.788, 1.987, 8.915]], "Ta": [[10.772, 8.3, 8.881], [7.563, 10.014, 8.786], [6.124, 6.963, 10.393]], "Zr": [[7.929, 7.826, 2.788], [4.561, 2.344, 2.502], [3.988, 0.319, 8.065]]}}, "run_times": ["melt and quench on the learned potential PET-MAD-S 1.6 (with VASP's single points, to correct its pressure), 6 runs (97 to 103 atoms): 6,961 to 12,573 s each on 4 vCPUs (AMD EPYC).", "r²SCAN+rVV10 relaxation in VASP, 6 runs (97 to 103 atoms): 1,513 to 3,397 s each on 16 vCPUs (AMD EPYC, Intel Xeon).", "r²SCAN response to a field in VASP, 4 runs (97 to 103 atoms): 2,583 to 4,233 s each on 16 vCPUs (AMD EPYC).", "r²SCAN+rVV10 force constants in VASP, 4 runs (97 to 103 atoms): 841 to 1,704 s each on 16 vCPUs (AMD EPYC).", "r²SCAN+rVV10 elastic constants in VASP, 6 runs (97 to 103 atoms): 1,277 to 2,294 s each on 16 vCPUs (AMD EPYC, Intel Xeon).", "HSE06 levels in VASP, 4 runs (97 to 103 atoms): 451 to 642 s each on 16 vCPUs (AMD EPYC, Intel Xeon).", "r²SCAN optical spectrum in VASP, 4 runs (97 to 103 atoms): 885 to 1,385 s each on 16 vCPUs (AMD EPYC, Intel Xeon)."]}